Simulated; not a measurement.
{"formula": "Sr3ZnGe2O8", "space_group": "P-3m1", "property": "electric field gradients and quadrupole couplings", "method": {"name": "r²SCAN", "program": "dft", "known_error": "In our tests on 74 crystals, 83 quadrupole couplings of various elements lay typically 10% from the measured ones, and within 25% four times in five, though small ones can be far off."}, "notes": ["The gradients are for atoms at rest. Vzz is the tensor's principal value of largest size. A coupling is the size of eQVzz/h, for the isotope's tabulated quadrupole moment Q (Stone, IAEA, INDC(NDS)-0833, 2021). A site's number counts its element's sites in the structure's order.", "The remaining notes are on the crystal's structure and ground state.", "The gap in r²SCAN is typically 20 to 30% too narrow, by our tests."], "structure": {"cell": {"a": 5.578, "c": 7.065}, "sites": [["Sr", "1a", 0, 0, 0], ["Sr", "2d", "1/3", "2/3", 0.3554], ["Zn", "1b", 0, 0, 0.5], ["Ge", "2d", "1/3", "2/3", 0.7893], ["O", "2d", "1/3", "2/3", 0.0308], ["O", "6i", 0.1674, 0.8326, 0.6858]], "relaxed_in": "r²SCAN", "starting_structure": "a calculated one from the Alexandria database"}, "values": {"sites": {"Sr1": {"Vzz_1e21_V_per_m2": -9.08, "asymmetry": 0.0, "isotope": "87Sr", "quadrupole_coupling_size_MHz": 67.0, "highest_NQR_line_MHz": 11.2}, "Sr2": {"Vzz_1e21_V_per_m2": -5.72, "asymmetry": 0.0, "isotope": "87Sr", "quadrupole_coupling_size_MHz": 42.2, "highest_NQR_line_MHz": 7.03}, "Zn": {"Vzz_1e21_V_per_m2": -1.58, "asymmetry": 0.0, "Vzz_axis": "along c", "isotope": "67Zn", "quadrupole_coupling_size_MHz": 4.65, "highest_NQR_line_MHz": 1.4}, "Ge": {"Vzz_1e21_V_per_m2": -7.71, "asymmetry": 0.0, "isotope": "73Ge", "quadrupole_coupling_size_MHz": 36.5, "highest_NQR_line_MHz": 6.09}, "O1": {"Vzz_1e21_V_per_m2": 8.38, "asymmetry": 0.0, "isotope": "17O", "quadrupole_coupling_size_MHz": 5.19, "highest_NQR_line_MHz": 1.56}, "O2": {"Vzz_1e21_V_per_m2": 8.94, "asymmetry": 0.02, "isotope": "17O", "quadrupole_coupling_size_MHz": 5.53, "highest_NQR_line_MHz": 1.66}}}, "ground_state": {"method": "r²SCAN", "program": "dft", "energy_above_hull_meV_per_atom": 59, "magnetic_order": "none"}, "run_times": {"this_property": ["r²SCAN single point with electric field gradients (14 atoms, 288 k-points): 8 s on 4 vCPUs (AMD EPYC)."]}}